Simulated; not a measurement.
{"formula": "LiAgIn2Se4", "space_group": "I-4", "property": "relaxed structure and formation energy", "method": {"name": "r²SCAN+rVV10", "program": "dft"}, "notes": ["A learned potential took the relaxation's first steps, and DFT finished it. No distortion of lower symmetry was looked for, except any that an order of spins or orbitals brings, so the crystal may be unstable against one.", "The hull is built from a list of measured and predicted phases of these elements, in the same method. Most of those were relaxed by a learned potential and then loosely by DFT, which in a few left the potential's cell as it was.", "In our tests the cohesive energies of 22 transition metals missed by 0.4 eV per atom on average, and a compound carries its elements' errors in proportion.", "A label such as In1 counts that element's sites, in the structure's order.", "The formation energy is relative to bcc Li, fcc Ag, fcc In and trigonal Se.", "Our list of phases has no other structure of this formula, so none was compared.", "r²SCAN+rVV10 puts Cu's and Ag's filled d levels too high, so such a compound's gap is typically 0.6 to 1.1 eV too narrow, and can close."], "values": {"formation_energy_eV_per_atom": -0.762, "energy_above_hull_meV_per_atom": 0, "cohesive_energy_eV_per_atom": 3.37, "band_gap_eV": 1.27, "gap_is_direct": true, "least_direct_gap_eV": 1.27, "density_g_per_cm3": 5.13, "volume_Å3_per_atom": 26.71, "magnetic_order": "none", "dimensions_of_bonding": 3, "is_polar": false, "nearest_neighbours_Å": {"Li–Se": 2.53, "In–Se": 2.59, "Ag–Se": 2.64}, "neighbours": {"Li": "4 Se at 2.53 Å [LiSe₄ tetrahedron]", "Ag": "4 Se at 2.64 Å [AgSe₄ tetrahedron]", "In1": "4 Se at 2.60 Å [InSe₄ tetrahedron, angles 107 to 114°]", "In2": "4 Se at 2.59 Å [InSe₄ tetrahedron]", "Se": "1 Li at 2.53 Å, 2 In at 2.59 and 2.60 Å and 1 Ag at 2.64 Å"}, "lowest_mixture_of_other_formulas": [{"formula": "AgInSe2", "space_group": "I-42d", "share_of_atoms": 0.5, "formation_energy_eV_per_atom": -0.499, "structure_is_from": "the Materials Project"}, {"formula": "LiInSe2", "space_group": "I-42d", "share_of_atoms": 0.5, "formation_energy_eV_per_atom": -1.027, "structure_is_from": "the Materials Project"}], "energy_above_that_mixture_meV_per_atom": 0}, "structure": {"cell": {"a": 6.04, "c": 11.713}, "sites": [["Li", "2a", 0, 0, 0], ["Ag", "2c", 0, 0.5, 0.25], ["In", "2b", 0, 0, 0.5], ["In", "2d", 0, 0.5, 0.75], ["Se", "8g", 0.2421, 0.2489, 0.8789]], "relaxed_in": "r²SCAN+rVV10", "before_relaxation": {"source": "a calculated one, made by putting other elements into a structure from the Materials Project or the Crystallography Open Database and relaxing it with the learned potential PET-OMat", "space_group": "I-4", "cell": {"a": 6.112, "c": 12.015}, "sites": [["Li", "2a", 0, 0, 0], ["Ag", "2c", 0, 0.5, 0.25], ["In", "2b", 0, 0, 0.5], ["In", "2d", 0, 0.5, 0.75], ["Se", "8g", 0.2433, 0.2486, 0.8783]]}}, "notes_on_the_results": {"notes": ["Through its 4 Se, Li shares corners with 4 Ag and 8 In. Through its 4 Se, Ag shares corners with 4 Li and 8 In. Through its 4 Se, each In shares corners with 4 Li, 4 Ag and 4 In (In–Se–In 108°).", "The relaxed crystal is itself among the listed phases, one from OQMD.", "No moments survive from a start with parallel spins.", "The band gap is direct, at Γ."], "on_the_method": {"known_error": "On compounds with a large volume per atom in our tests, it missed measured formation enthalpies by 0.06 eV per atom and volumes by 1.7% on average. Its competing phases and elements may have used any of our builds. Put on one zero, their energies agreed within 0.13 meV per atom in nine of ten, but about one magnetic run in fifty ended in another state."}}, "run_times": {"relaxation_and_ground_state": ["r²SCAN+rVV10 single point, 2 runs (8 atoms): 10 s (200 k-points) and 34 s (4×4×4 k-mesh, spin-polarised) on 4 vCPUs (Intel Xeon).", "r²SCAN+rVV10 relaxation (8 atoms, 4×4×4 k-mesh, 5 steps): 21 s on 4 vCPUs (AMD EPYC).", "r²SCAN+rVV10 single point with band energies, 2 runs (8 atoms, 4×4×4 k-mesh): 6 s (bands at 3 k-points) and 18 s (bands at 62 k-points) on 4 vCPUs.", "Together these used 5.9 vCPU-minutes."]}}